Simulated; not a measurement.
{"formula": "Ba2AuGa7", "space_group": "P-4m2", "property": "electric field gradients and quadrupole couplings", "method": {"name": "r²SCAN", "program": "dft", "known_error": "These runs use's own PAW data, which differ from the ground state's."}, "notes": ["The gradients are for atoms at rest. Vzz is the tensor's principal value of largest size. A coupling is the size of eQVzz/h, for the isotope's tabulated quadrupole moment Q (Stone, IAEA, INDC(NDS)-0833, 2021). A site's number counts its element's sites in the structure's order.", "Spin–orbit coupling is left out, which can move the gradients at and beside Au. In our tests it moved some heavy elements' by next to nothing, and Bi's in Bi₂Se₃ by over half."], "caution": "Some of these results are doubtful; see the notes after them.", "structure": {"cell": {"a": 4.554, "c": 10.842}, "sites": [["Ba", "2g", 0, 0.5, 0.2508], ["Au", "1a", 0, 0, 0], ["Ga", "1b", 0.5, 0.5, 0], ["Ga", "1c", 0.5, 0.5, 0.5], ["Ga", "1d", 0, 0, 0.5], ["Ga", "2g", 0, 0.5, 0.6291], ["Ga", "2g", 0, 0.5, 0.874]], "relaxed_in": "r²SCAN", "starting_structure": "a calculated one from the Alexandria database"}, "values": {"sites": {"Ba": {"Vzz_1e21_V_per_m2": -3.26, "asymmetry": 0.48, "isotope": "137Ba", "quadrupole_coupling_size_MHz": 18.6, "highest_NQR_line_MHz": 9.65}, "Au": {"Vzz_1e21_V_per_m2": -9.05, "asymmetry": 0.0, "Vzz_axis": "along c", "isotope": "197Au", "quadrupole_coupling_size_MHz": 120, "highest_NQR_line_MHz": 59.8}, "Ga1": {"Vzz_1e21_V_per_m2": -6.36, "asymmetry": 0.0, "isotope": "69Ga", "quadrupole_coupling_size_MHz": 26.3, "highest_NQR_line_MHz": 13.1}, "Ga2": {"Vzz_1e21_V_per_m2": -6.04, "asymmetry": 0.0, "isotope": "69Ga", "quadrupole_coupling_size_MHz": 25.0, "highest_NQR_line_MHz": 12.5}, "Ga3": {"Vzz_1e21_V_per_m2": -5.51, "asymmetry": 0.0, "isotope": "69Ga", "quadrupole_coupling_size_MHz": 22.8, "highest_NQR_line_MHz": 11.4}, "Ga4": {"Vzz_1e21_V_per_m2": 0.17, "asymmetry": 0.81, "isotope": "69Ga", "quadrupole_coupling_size_MHz": 0.692, "highest_NQR_line_MHz": 0.382}, "Ga5": {"Vzz_1e21_V_per_m2": 0.74, "asymmetry": 0.99, "isotope": "69Ga", "quadrupole_coupling_size_MHz": 3.07, "highest_NQR_line_MHz": 1.77}}}, "ground_state": {"method": "r²SCAN", "program": "dft", "energy_above_hull_meV_per_atom": 23, "magnetic_order": "none"}, "notes_on_the_results": {"notes": ["At Au, a coarser mesh of k-points changes the gradient by 6%.", "By Löwdin's projections in the DFT code, Au's d orbitals hold 9.59 electrons, and dxy + dx²−y² − (dxz + dyz)/2 − dz² is 0.00, with z along the axis of Vzz. These counts move charge from anions to cations, so they compare only between sites with like neighbours, and to about 0.03 electron. A positive imbalance makes Vzz more positive, but uneven p orbitals, which aren't counted, often outweigh it.", "The gradient at Au is less sure than the known error says. Those of linear gold(I) were 11 to 38% too small, and those of square-planar gold(III) up to 1.9 mm/s off, most of all where the measured one is near zero.", "At Ba, Ga1, Ga2, Ga3, Ga4 and Ga5, a coarser mesh of k-points may change the gradient by up to a quarter, or by 0.04 × 10²¹ V/m² where it is small.", "Where the asymmetry is near 1, Vzz's sign and axis say little.", "The remaining notes are on the crystal's structure and ground state.", "Another structure of this formula, one built by analogy with a form of Ca₂AuGa₇, in space group P4mm, lies 16 meV per atom below the crystal."]}, "run_times": {"this_property": ["r²SCAN single point with electric field gradients (10 atoms, 1,690 k-points): 2.0 min on 4 vCPUs (Intel Xeon).", "r²SCAN single point with electric field gradients on a coarser k-mesh as a check (10 atoms, 784 k-points): 64 s on 4 vCPUs (Intel Xeon).", "r²SCAN single point (10 atoms, 384 k-points): 37 s on 4 vCPUs (AMD EPYC).", "Together these used 15 vCPU-minutes."]}}